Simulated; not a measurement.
{"title": "First ligand exchange, on hydroxylated bixbyite In₂O₃(111), with 3.4 bridging OH per nm²: Sn(NMe₂)₄ binds at O–H and loses NMe₂ as HNMe₂", "sort": "first ligand exchange", "process": "Steps of this sort occur in a precursor's half-cycle of atomic layer deposition. These molecules and this surface are one of many combinations that were calculated for comparison, and need not be a working process.", "equation": "O–H* + Sn(NMe₂)₄ → O–Sn(NMe₂)₃* + HNMe₂", "notation": "A star marks what is bound to the surface. NMe₂ is dimethylamido.", "surface": "hydroxylated bixbyite In₂O₃(111), with 3.4 bridging OH per nm²", "molecules": ["Sn(NMe₂)₄, tetrakis(dimethylamido)tin (TDMASn)", "HNMe₂, dimethylamine"], "series": [{"series": "on several surfaces: Sn(NMe₂)₄ binds at X–H and loses NMe₂ as HNMe₂", "what_changes": "the surface", "here": "hydroxylated bixbyite In₂O₃(111), with 3.4 bridging OH per nm²"}, {"series": "on hydroxylated bixbyite In₂O₃(111), with 3.4 bridging OH per nm²: M(NMe₂)₄ binds at O–H and loses NMe₂ as HNMe₂", "what_changes": "the central atom M", "here": "Sn"}], "method": {"slab": "The slab was cut from the bulk crystal, with 3 trilayers, of which the lowest is held. Water was split on it, at places that were sought with the learned potential PET-MAD and ranked in r²SCAN+rVV10. Its back has the same ending, which is held too. The cell has r²SCAN+rVV10's own lattice constants. For this record DFT relaxed all but the 49 held atoms of the slab's 138 (In₄₈H₁₂O₇₈), in a periodic cell of 14.32 by 14.32 Å at 120° (1.78 nm²) that is 30 Å high.", "dft": "Plane-wave PAW DFT in our DFT code, with a cutoff of 540 eV (around which the plane waves fade out), the Γ point alone, Gaussian smearing of 0.01 eV and a dipole correction. Each gas is one molecule in a box, at the same cutoff. Structures were converged on r²SCAN+rVV10's own forces, to 0.03 eV/Å unless a doubt says otherwise, by our optimiser, in which a learned potential only chooses the next point. Each energy is then a single point with a search for lower electronic states, magnetic ones included. The values in HSE06-D3(BJ), rev-vdW-DF2 and RPBE are such single points on r²SCAN+rVV10's structures, and not those methods' own minima or saddles. RPBE has no dispersion term, so can put a state that dispersion binds, as it does a large adsorbed molecule, far too high.", "search": "Paths were searched with the potential PET-MAD (PET-MAD-S 1.6, learned from r²SCAN without spin), with D3(BJ) added. From 28 choices of reacting atoms it relaxed 217 poses with the bonds half made, tried to climb from 32 of them to saddles, and drove the bonds from 20 other starts, and found 38 paths, repeats included. The choices were of these sorts: at an OH bonded to two In, with that group's own hydrogen; at an OH bonded to three In, with that group's own hydrogen; at an OH bonded to three In, with the proton of a neighbour, an OH bonded to three In; at an OH bonded to three In, with the proton of a neighbour, an OH bonded to two In; at an OH bonded to two In, with the proton of a neighbour, an OH bonded to three In; at an O atom bonded to three In, with the proton of a neighbour, an OH bonded to two In; at an OH bonded to two In, with that group's own hydrogen, from a start that also touches an O atom bonded to four In; at an OH bonded to three In, with that group's own hydrogen, from a start that also touches an OH bonded to three In; and 2 more. A second learned potential made 192 further searches for saddles and relaxed 200 poses of the adsorbed gas. 6 of the lowest paths were then tried in DFT. Each saddle has a negative curvature in DFT, and was followed down on both sides. A lower path, or another reaction altogether, may exist. Any barrier between the gas and the path's start wasn't searched for in DFT.", "zero_point_terms": "They are harmonic, from the vibrations of 17 atoms at and around the reacting bonds, with all the others held. Each is for r²SCAN+rVV10's own states, and needn't suit a method whose value is between others. None is given for a value whose free molecule isn't wholly among those atoms.", "warnings": "The optimiser's points go through the program's interface for dynamics, which can warn of a trajectory's energy whenever the search jumps to an unrelated structure. A real change of electronic state at a given structure shows against its single point, and is then listed as a doubt."}, "known_errors": ["This sort of step missed our check against measurements. Against 4 measured apparent activation energies, of silanes with silica's OH and of water with Al–CH₃, with zero-point terms added, r²SCAN+rVV10 was off by 0.27 eV on average (31% of their mean size), and too low in 2. On the same structures the error was 0.26 eV (30%) in HSE06-D3(BJ), 0.28 eV (33%) in rev-vdW-DF2, 0.48 eV (56%) in RPBE. Of 5 differences over 0.3 eV between those cases, r²SCAN+rVV10 had the right sign in 3, and was off by 0.45 eV (55%) on average. One reference was measured in supercritical CO₂, and one is our slope through two measured rates. No barrier of a metal precursor, or on a nitride, was checked. As a rough test of energies, one molecule's ligand exchanges in r²SCAN+rVV10 released this share of a whole cycle's measured heat, which includes the film's condensation: 72% for Al₂O₃.", "In 97 random steps of this kind, searched with one potential, a second search with twice the tries found a path more than 0.1 eV lower, or one with no barrier, in 16, where barriers averaged 0.9 eV. Three slower ones hadn't ended, and neither search can find a mechanism that wasn't among its routes.", "On our structures, mostly of non-metals, VASP's single points repeated 133 of r²SCAN+rVV10's barriers to 0.008 eV on average (1% of their mean size), and 159 reaction energies to 0.012 eV (1%). A finer k-mesh moved such values by under 0.01 eV on average (under 1%), and by 0.17 eV at most.", "Energies are electronic ones, extrapolated to no smearing, with no zero-point, thermal or entropy terms and no spin–orbit coupling. They hold for this slab and coverage, and the slab's size wasn't varied for this case."], "doubts": ["Some of these results are doubtful; see the notes after them."], "reacting_bonds": {"site_and_mechanism": "at an OH bonded to two In, with that group's own hydrogen", "bonds_to_form": ["H138–N150", "Sn139–O130"], "bonds_to_break": ["O130–H138"], "bonds_free_to_break_or_stay": ["Sn139–N150"]}, "outcome": "One saddle was found on the path. The path's largest rise is from the path's end to the products apart.", "values": [{"quantity": "barrier", "definition": "The energy of the saddle less that of the path's start.", "eV": {"rev-vdW-DF2": 0.14, "RPBE": 0.13}, "zero_point_term_to_add_eV": {"r²SCAN+rVV10": -0.1}}, {"quantity": "saddle's energy from the gas", "definition": "The energy of the saddle less that of the reactants apart. It's negative where the saddle lies below the gas's level.", "eV": {"r²SCAN+rVV10": -1.83, "HSE06-D3(BJ)": -1.74, "rev-vdW-DF2": -1.3, "RPBE": 1.17}, "agreement": "The slab's 3 methods with dispersion agree on the sign, and span 0.53 eV, or 29% of r²SCAN+rVV10's value. RPBE, without dispersion, has the opposite sign to r²SCAN+rVV10."}, {"quantity": "reverse barrier", "definition": "The energy of the saddle less that of the path's end.", "eV": {"r²SCAN+rVV10": 0.63, "HSE06-D3(BJ)": 0.68, "rev-vdW-DF2": 0.59, "RPBE": 0.59}, "agreement": "The slab's 3 methods with dispersion span 0.09 eV, or 14% of r²SCAN+rVV10's value.", "zero_point_term_to_add_eV": {"r²SCAN+rVV10": -0.15}}, {"quantity": "largest rise", "definition": "Each method's own largest rise from one state to a later one, between the reactants and the products, among the states that it calculated. In r²SCAN+rVV10 it's from the path's end to the products apart.", "eV": {"r²SCAN+rVV10": 0.39, "HSE06-D3(BJ)": 0.32, "rev-vdW-DF2": 0.27, "RPBE": 1.17}, "agreement": "The slab's 3 methods with dispersion span 0.12 eV, or 31% of r²SCAN+rVV10's value.", "zero_point_term_to_add_eV": {"r²SCAN+rVV10": -0.05}}, {"quantity": "adsorption energy", "definition": "The energy of the path's start less that of the reactants apart. It's negative where the gas binds. The value includes a change of the surface's own, in which In109–O130 parted. Only places near the reacting sites were searched.", "eV": {"HSE06-D3(BJ)": -1.96, "rev-vdW-DF2": -1.44, "RPBE": 1.04}}, {"quantity": "reaction energy", "definition": "The energy of the products apart less that of the reactants apart. It's negative where the step releases energy. The surface after was relaxed from this path's end, and may not be in its lowest form.", "eV": {"r²SCAN+rVV10": -2.07, "HSE06-D3(BJ)": -2.11, "rev-vdW-DF2": -1.62, "RPBE": -0.07}, "agreement": "The slab's 3 methods with dispersion agree on the sign, and span 0.49 eV, or 24% of r²SCAN+rVV10's value. RPBE, without dispersion, has the same sign as r²SCAN+rVV10."}, {"quantity": "reaction energy before anything leaves", "definition": "The energy of the path's end less that of the reactants apart.", "eV": {"r²SCAN+rVV10": -2.46, "HSE06-D3(BJ)": -2.43, "rev-vdW-DF2": -1.89, "RPBE": 0.58}, "agreement": "The slab's 3 methods with dispersion agree on the sign, and span 0.57 eV, or 23% of r²SCAN+rVV10's value. RPBE, without dispersion, has the opposite sign to r²SCAN+rVV10."}, {"quantity": "desorption energy of what leaves", "definition": "The energy of the products apart less that of the path's end. It includes the surface's relaxation afterwards, and no barrier to it was searched for.", "eV": {"r²SCAN+rVV10": 0.39, "HSE06-D3(BJ)": 0.32, "rev-vdW-DF2": 0.27, "RPBE": -0.64}, "agreement": "The slab's 3 methods with dispersion agree on the sign, and span 0.12 eV, or 31% of r²SCAN+rVV10's value. RPBE, without dispersion, has the opposite sign to r²SCAN+rVV10.", "zero_point_term_to_add_eV": {"r²SCAN+rVV10": -0.05}}], "rate_constants": {"about": "log₁₀ of rates in s⁻¹ over one saddle at one site, by harmonic transition-state theory. Each takes its method's energies, and r²SCAN+rVV10's quantum vibrations of the atoms that the zero-point terms cover, with those under 50 cm⁻¹ raised to that. The spread is that of the methods with dispersion. It isn't the whole error, since tunnelling, other paths, anharmonic motion and the other atoms' entropy are left out. None is given where a barrier is too low for the theory, or from a molecule that the method binds by under 3kT. They haven't been checked against measurements, and aren't rates of growth or etching.", "tables": [{"of": "From the path's start over the saddle. The molecule can desorb instead, so this doesn't rank gases by how readily they react. Another stretch of the step rises by more than this barrier, so the whole step can be slower.", "rates": [{"celsius": 100, "log10_per_second": {"r²SCAN+rVV10": 11.5, "HSE06-D3(BJ)": 11.4, "rev-vdW-DF2": null, "RPBE": null}}, {"celsius": 200, "log10_per_second": {"r²SCAN+rVV10": 11.8, "HSE06-D3(BJ)": 11.7, "rev-vdW-DF2": null, "RPBE": null}}, {"celsius": 300, "log10_per_second": {"r²SCAN+rVV10": 12.0, "HSE06-D3(BJ)": 12.0, "rev-vdW-DF2": null, "RPBE": null}}, {"celsius": 400, "log10_per_second": {"r²SCAN+rVV10": 12.2, "HSE06-D3(BJ)": 12.1, "rev-vdW-DF2": null, "RPBE": null}}]}, {"of": "Backwards from the path's end over the saddle. The molecule can desorb instead, so this doesn't rank gases by how readily they react.", "rates": [{"celsius": 100, "log10_per_second": {"r²SCAN+rVV10": 6.0, "HSE06-D3(BJ)": 5.4, "rev-vdW-DF2": 6.6, "RPBE": null}, "spread_in_decades": 1.2}, {"celsius": 200, "log10_per_second": {"r²SCAN+rVV10": 7.4, "HSE06-D3(BJ)": 6.9, "rev-vdW-DF2": 7.9, "RPBE": null}, "spread_in_decades": 1.0}, {"celsius": 300, "log10_per_second": {"r²SCAN+rVV10": 8.4, "HSE06-D3(BJ)": 8.0, "rev-vdW-DF2": 8.8, "RPBE": null}, "spread_in_decades": 0.8}, {"celsius": 400, "log10_per_second": {"r²SCAN+rVV10": 9.0, "HSE06-D3(BJ)": 8.7, "rev-vdW-DF2": 9.4, "RPBE": null}, "spread_in_decades": 0.7}]}]}, "notes": ["A separate search over sites and conformers found no product of this equation alone that lies more than 0.05 eV below this path's.", "DFT's first path had no barrier, and ended on the surface, before anything left, at -2.27 eV from the reactants apart in r²SCAN+rVV10. It then tried the proposed paths whose products the potential put lower. This record gives the second path. The first's last energy is -1.21 eV."], "states": {"about": "All of these are r²SCAN+rVV10's, unless a key names another method. An atom's number is its place in the cell, and a bonded neighbour is any atom within about 1.3 times the sum of the covalent radii, which at a saddle can be a mere contact. Energies count from the surface before the step, with any arriving gas far away. An imaginary wavenumber is from DFT's curvature along a direction that the optimiser's model gave, so its size is a lower limit. Stiff vibrations are the harmonic ones above 1300 cm⁻¹, of the atoms around the reacting bonds alone. A slab's gap and edges are those of the whole thin slab at its k-points, surface states and underside included, so they aren't the material's own. Where a molecule has no bound empty level, its LUMO is a state of its box. The dipole is the whole cell's, and is positive where its positive end is on top.", "in_order": [{"state": "the surface before the step", "is": "a minimum", "lengths_Å": {"O130–H138": 0.96}, "stiff_vibrations_per_cm": [3832], "bonded_neighbours_Å": {"O130": "H138 0.96, In115 2.25, In109 2.29", "H138": "O130 0.96"}, "bader_charges_e": {"O130": -1.25, "H138": 0.55}, "gap_eV": {"r²SCAN+rVV10": 1.77, "HSE06-D3(BJ)": 2.74}, "band_edges_from_the_vacuum_eV": {"r²SCAN+rVV10": {"highest_filled": -5.77, "lowest_empty": -4.0}, "HSE06-D3(BJ)": {"highest_filled": -6.43, "lowest_empty": -3.69}}, "dipole_e_Å": 0.02}, {"state": "the arriving gas", "is": "a molecule of SnC₈H₂₄N₄", "bader_charges_e": {"Sn139": 2.14, "N150": -1.23}, "homo_lumo_gap_eV": {"r²SCAN+rVV10": 3.89, "HSE06-D3(BJ)": 4.82}}, {"state": "the path's start", "is": "a minimum", "lengths_Å": {"H138–N150": 2.2, "Sn139–O130": 2.15, "O130–H138": 0.97, "Sn139–N150": 2.1}, "bonded_neighbours_Å": {"O130": "H138 0.97, Sn139 2.15, In115 2.17", "H138": "O130 0.97", "Sn139": "N159 2.08, N150 2.10, N168 2.13, N141 2.19, O130 2.15", "N150": "C149 1.44, C151 1.44, Sn139 2.10"}, "bader_charges_e": {"O130": -1.25, "H138": 0.57, "Sn139": 2.23, "N150": -1.24, "sum over the atoms from the gas": 0.09}, "gap_eV": {"r²SCAN+rVV10": 0.58, "HSE06-D3(BJ)": 1.49}, "dipole_e_Å": 0.02, "other_bonds_since_the_reactants": "In109–N141 and In114–N168 formed, and In109–O130 parted"}, {"state": "the saddle", "is": "a saddle", "energy_eV": -1.83, "lengths_Å": {"H138–N150": 1.35, "Sn139–O130": 2.05, "O130–H138": 1.16, "Sn139–N150": 2.32}, "angles_deg": {"O130–H138–N150": 146, "Sn139–N150–H138": 67, "H138–O130–Sn139": 80, "N150–Sn139–O130": 66}, "imaginary_wavenumber_per_cm": 821, "bonded_neighbours_Å": {"O130": "H138 1.16, Sn139 2.05, In115 2.13", "H138": "O130 1.16, N150 1.35, Sn139 2.18", "Sn139": "O130 2.05, N159 2.06, N168 2.12, N141 2.17, N150 2.32, H138 2.18", "N150": "H138 1.35, C149 1.45, C151 1.45, Sn139 2.32"}, "bader_charges_e": {"O130": -1.26, "H138": 0.55, "Sn139": 2.21, "N150": -1.2}, "gap_eV": {"r²SCAN+rVV10": 0.89, "HSE06-D3(BJ)": 1.81}, "dipole_e_Å": 0.24, "other_bonds_since_the_reactants": "In109–N141 and In114–N168 formed, and In109–O130 parted"}, {"state": "the path's end", "is": "a minimum", "energy_eV": -2.46, "lengths_Å": {"H138–N150": 1.02, "Sn139–O130": 1.93, "O130–H138": 2.34, "Sn139–N150": 2.98}, "bonded_neighbours_Å": {"O130": "Sn139 1.93, In115 2.10", "H138": "N150 1.02", "Sn139": "O130 1.93, N159 2.05, N168 2.12, N141 2.16", "N150": "H138 1.02, C149 1.46, C151 1.46"}, "bader_charges_e": {"O130": -1.26, "H138": 0.39, "Sn139": 2.18, "N150": -1.08}, "gap_eV": {"r²SCAN+rVV10": 1.17, "HSE06-D3(BJ)": 2.09}, "dipole_e_Å": 0.3, "other_bonds_since_the_reactants": "In109–N141 and In114–N168 formed, and In109–O130 parted"}, {"state": "the surface after the step", "is": "a minimum", "lengths_Å": {"Sn139–O130": 1.92}, "bonded_neighbours_Å": {"O130": "Sn139 1.92, In115 2.11"}, "bader_charges_e": {"O130": -1.26, "Sn139": 2.17}, "gap_eV": {"r²SCAN+rVV10": 1.31, "HSE06-D3(BJ)": 2.24}, "band_edges_from_the_vacuum_eV": {"r²SCAN+rVV10": {"highest_filled": -4.95, "lowest_empty": -3.64}, "HSE06-D3(BJ)": {"highest_filled": -5.6, "lowest_empty": -3.36}}, "dipole_e_Å": 0.3, "other_bonds_since_the_reactants": "In109–N141 and In114–N168 formed, and In109–O130 parted"}, {"state": "the leaving gas", "is": "a molecule of C₂H₇N", "lengths_Å": {"H138–N150": 1.01}, "bonded_neighbours_Å": {"H138": "N150 1.01", "N150": "H138 1.01, C149 1.45, C151 1.45"}, "bader_charges_e": {"H138": 0.34, "N150": -1.03}, "homo_lumo_gap_eV": {"r²SCAN+rVV10": 5.15, "HSE06-D3(BJ)": 5.61}}]}, "structures": {"about": "Positions in Å of the reacting groups and the atoms that hold them, with the vacuum along +z. The slab is periodic in its plane, so two bonded atoms may be printed a cell apart. The minima and saddles are r²SCAN+rVV10's.", "the path's start": "In109 0.01 12.44 14.42; In114 1.78 15.35 14.63; In115 3.80 12.62 14.36; O130 2.88 12.04 16.23; H138 3.56 11.67 16.80; Sn139 1.89 13.20 17.75; C140 -1.11 12.69 17.29; N141 0.20 12.19 16.79; C142 0.30 10.74 17.06; H143 -1.07 13.00 18.33; H144 -1.87 11.91 17.17; H145 -1.44 13.54 16.68; H146 1.25 10.36 16.67; H147 -0.52 10.22 16.56; H148 0.24 10.49 18.12; C149 4.99 13.48 18.00; N150 3.80 12.92 18.59; C151 3.99 12.62 19.99; H152 4.83 13.72 16.95; H153 5.84 12.77 18.07; H154 5.33 14.40 18.51; H155 4.27 13.51 20.58; H156 3.09 12.20 20.42; H157 4.80 11.89 20.11; C158 1.43 14.35 20.51; N159 0.97 13.32 19.61; C160 0.21 12.33 20.32; H161 1.92 13.93 21.41; H162 2.15 15.01 20.04; H163 0.59 14.97 20.87; H164 0.80 11.84 21.12; H165 -0.17 11.55 19.67; H166 -0.67 12.79 20.82; C167 2.92 16.03 17.45; N168 1.78 15.20 17.01; C169 0.53 15.84 17.49; H170 3.83 15.67 17.00; H171 3.02 16.05 18.54; H172 2.75 17.05 17.10; H173 -0.33 15.25 17.20; H174 0.45 16.83 17.02; H175 0.53 15.98 18.58", "the saddle": "In109 0.00 12.45 14.40; In114 1.78 15.36 14.61; In115 3.80 12.60 14.41; O130 3.04 12.03 16.32; H138 3.85 12.24 17.12; Sn139 1.95 13.20 17.60; C140 -1.06 12.64 17.31; N141 0.24 12.18 16.75; C142 0.40 10.73 17.00; H143 -0.98 12.94 18.35; H144 -1.80 11.84 17.21; H145 -1.44 13.48 16.73; H146 1.36 10.40 16.60; H147 -0.41 10.19 16.52; H148 0.37 10.48 18.07; C149 5.22 13.87 18.12; N150 4.15 12.90 18.26; C151 4.35 12.06 19.43; H152 5.12 14.38 17.16; H153 6.20 13.36 18.15; H154 5.23 14.63 18.92; H155 4.39 12.64 20.36; H156 3.53 11.35 19.53; H157 5.29 11.50 19.36; C158 2.00 14.08 20.47; N159 1.31 13.19 19.56; C160 0.56 12.20 20.28; H161 2.53 13.53 21.26; H162 2.74 14.69 19.96; H163 1.29 14.76 20.97; H164 1.21 11.57 20.91; H165 0.00 11.55 19.62; H166 -0.17 12.68 20.95; C167 2.85 16.13 17.45; N168 1.76 15.23 17.02; C169 0.49 15.77 17.54; H170 3.78 15.86 16.95; H171 2.98 16.13 18.54; H172 2.59 17.14 17.13; H173 -0.34 15.16 17.22; H174 0.35 16.78 17.13; H175 0.50 15.84 18.64", "the path's end": "In109 0.00 12.44 14.38; In114 1.76 15.37 14.59; In115 3.82 12.61 14.39; O130 3.42 12.17 16.40; H138 4.95 13.83 16.97; Sn139 2.17 13.23 17.42; C140 -0.83 12.44 17.38; N141 0.46 12.12 16.72; C142 0.75 10.68 16.91; H143 -0.72 12.56 18.46; H144 -1.54 11.64 17.18; H145 -1.26 13.35 16.95; H146 1.75 10.46 16.53; H147 0.01 10.08 16.38; H148 0.72 10.39 17.97; C149 5.82 15.16 18.27; N150 4.99 13.99 17.97; C151 5.49 12.81 18.66; H152 5.61 15.97 17.58; H153 6.90 14.94 18.24; H154 5.61 15.51 19.29; H155 5.41 12.96 19.73; H156 4.88 11.95 18.39; H157 6.54 12.59 18.42; C158 2.73 14.05 20.29; N159 2.21 12.98 19.45; C160 1.27 12.17 20.19; H161 3.18 13.62 21.20; H162 3.50 14.61 19.76; H163 1.95 14.75 20.62; H164 1.77 11.75 21.08; H165 0.91 11.33 19.60; H166 0.40 12.74 20.55; C167 2.81 16.22 17.39; N168 1.77 15.26 16.97; C169 0.49 15.67 17.57; H170 3.72 16.04 16.82; H171 3.02 16.17 18.47; H172 2.45 17.22 17.15; H173 -0.31 15.03 17.24; H174 0.26 16.69 17.24; H175 0.54 15.67 18.67"}, "notes_on_the_results": {"doubts": ["One of the potential's lowest adsorbed complexes reacted as DFT relaxed it, by this step or another, so there may be a way with no barrier, or a deeper well before the saddle."]}, "run_times": ["search for the step's paths with the learned potential PET-MAD and D3(BJ) (175 atoms): 7,603 s on 16 vCPUs (AMD EPYC).", "first guesses at the step's saddles with the learned potential PET-MAD and D3(BJ) (175 atoms): 948 s on 16 vCPUs (AMD EPYC).", "searches for saddles and their ends with a learned potential, and not DFT, 3 runs (175 atoms): 33 to 296 s each on one shared H100.", "turning groups about their bonds, with no energies: 3 s on 4 vCPUs (AMD EPYC).", "relaxations with a learned potential, and not DFT, 2 runs (165 to 175 atoms): 53 to 66 s each on one shared H100.", "checks of the proposed structures with the learned potential PET-MAD and D3(BJ), 2 runs (175 atoms): 80 to 917 s each on 8 vCPUs (AMD EPYC).", "r²SCAN+rVV10 relaxation in our DFT code, with the learned potential PET-MAD choosing the steps, 11 runs (138 to 175 atoms): 40 to 1,489 s each on 16 vCPUs (AMD EPYC, Intel Xeon).", "r²SCAN+rVV10 single point in our DFT code, with a search for lower electronic states, 16 runs (138 to 175 atoms): 106 to 342 s each on 16 vCPUs (AMD EPYC, AMD EPYC 9R45, Intel Xeon, Intel Xeon 6975P-C).", "r²SCAN+rVV10 relaxation of a molecule in our DFT code, with the learned potential PET-MAD choosing the steps (37 atoms): 37 s on 16 vCPUs (AMD EPYC).", "r²SCAN+rVV10 single point of a molecule in our DFT code, with a search for lower electronic states (37 atoms): 30 s on 16 vCPUs (AMD EPYC).", "r²SCAN+rVV10 search for saddles and their ends in our DFT code, with the learned potential PET-MAD choosing the steps, 2 runs (175 atoms): 2,463 to 3,098 s each on 16 vCPUs (AMD EPYC).", "search for the lowest product with the learned potential PET-MAD and D3(BJ) (175 atoms): 853 s on 16 vCPUs (AMD EPYC).", "r²SCAN+rVV10 relaxation of a molecule in our DFT code, with the learned potential PET-MAD choosing the steps, 3 runs (10 atoms): 24 to 100 s each on 8 vCPUs (AMD EPYC, Intel Xeon).", "r²SCAN+rVV10 single point of a molecule in our DFT code, with a search for lower electronic states, 3 runs (10 atoms): 23 to 107 s each on 8 vCPUs (AMD EPYC, Intel Xeon).", "rev-vdW-DF2 single point in our DFT code, with a search for lower electronic states, 2 runs (138 to 165 atoms): 73 to 115 s each on 16 vCPUs (AMD EPYC).", "RPBE single point in our DFT code, with a search for lower electronic states, 2 runs (138 to 165 atoms): 94 to 128 s each on 16 vCPUs (AMD EPYC, Intel Xeon).", "HSE06-D3(BJ) single point in our DFT code, with a search for lower electronic states (165 atoms): 22 s on one H100.", "ωB97M-V single point in our DFT code, with a search for lower electronic states (165 atoms): 45 s on one H100.", "rev-vdW-DF2 single point of a molecule in our DFT code, with a search for lower electronic states (37 atoms): 29 s on 16 vCPUs (AMD EPYC).", "RPBE single point of a molecule in our DFT code, with a search for lower electronic states (37 atoms): 18 s on 16 vCPUs (AMD EPYC).", "HSE06-D3(BJ) single point of a molecule in our DFT code, with a search for lower electronic states (37 atoms): 10 s on one H200.", "rev-vdW-DF2 single point of a molecule in our DFT code, with a search for lower electronic states (10 atoms): 27 s on 8 vCPUs (AMD EPYC).", "RPBE single point of a molecule in our DFT code, with a search for lower electronic states (10 atoms): 12 s on 8 vCPUs (AMD EPYC).", "HSE06-D3(BJ) single point of a molecule in our DFT code, with a search for lower electronic states (10 atoms): 25 s on 8 vCPUs (AMD EPYC).", "HSE06-D3(BJ) single point in our DFT code, with a search for lower electronic states (138 atoms): 16 s on one H200.", "rev-vdW-DF2 single points on 3 structures in our DFT code, with a search for lower electronic states (175 atoms): 215 s on 16 vCPUs (AMD EPYC).", "RPBE single points on 3 structures in our DFT code, with a search for lower electronic states (175 atoms): 389 s on 16 vCPUs (Intel Xeon).", "HSE06-D3(BJ) single points on 3 structures in our DFT code, with a search for lower electronic states (175 atoms): 69 s on one H100.", "r²SCAN+rVV10 force constants by finite differences in our DFT code, 11 runs (37 to 175 atoms): 256 to 3,217 s each on 16 vCPUs (AMD EPYC, Intel Xeon, Intel Xeon 6975P-C).", "r²SCAN+rVV10 force constants by finite differences in our DFT code, 2 runs (10 atoms): 159 to 280 s each on 8 vCPUs (AMD EPYC, Intel Xeon).", "rev-vdW-DF2 single points on 4 structures in our DFT code, with a search for lower electronic states (175 atoms): 925 s on 16 vCPUs (Intel Xeon).", "RPBE single points on 4 structures in our DFT code, with a search for lower electronic states (175 atoms): 563 s on 16 vCPUs (Intel Xeon).", "HSE06-D3(BJ) single points on 4 structures in our DFT code, with a search for lower electronic states (175 atoms): 2,308 s on 16 vCPUs (Intel Xeon)."]}